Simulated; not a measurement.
{"formula": "YRuIrGa2", "space_group": "I-4m2", "property": "optical response and colour of a metal", "method": {"name": "r²SCAN", "program": "dft", "known_error": "In our tests on 21 metals, its reflectance near 633 nm missed the measured one by 4 percentage points in the median, but by 19 to 28 in copper, TiN and AuAl₂, and in an earlier test by 38 in VN."}, "notes": ["The spectrum is that of independent particles, without local fields or spin–orbit coupling. The free electrons' damping isn't calculated, but taken as 0.1 eV. The transitions between bands are smeared by 0.1 eV, and their lifetimes, which would smooth peaks and dips, are left out.", "A reflectance is a flat surface's at normal incidence, and the colour is that of its mirror reflection in daylight. They and ε are means over polarisations. The film is free-standing and has that mean ε, and the sunlight is AM1.5G. The sphere is far smaller than the wavelength, and a value for a range is a mean over photon energy.", "The lowest plasmon is taken as the first energy at which ε₁ rises through zero with an ε₂ under 2, or under 5 if that zero is sharp. The strongest peak of energy loss can lie far higher. Over 8 eV ε₁ often grazes zero, so the plasmon can be many eV wide, and another zero could have counted. Its energy hasn't been tested against measurement."], "values": {"unscreened_plasma_energy_of_free_electrons_eV": 2.4, "least_unscreened_plasma_energy_over_polarisations_eV": 1.94, "polarisation_of_plasmon_and_onset": "across c", "lowest_plasmon_eV": 15.96, "interband_onset_eV": null, "reflectance_percent": {"450 nm": 44, "550 nm": 51, "633 nm": 53, "650 nm": 53}, "permittivity_at_633_nm": {"ε1": 1.2, "ε2": 18}, "interband_ε2": {"0.5 eV": 108, "0.75 eV": 64, "1 eV": 30, "1.25 eV": 19, "1.5 eV": 18, "2 eV": 18, "3 eV": 11, "5 eV": 8.3}, "colour_CIELAB": {"L*": 76, "a*": 0, "b*": 6, "C*": 6}, "sunlight_absorbed_by_an_opaque_piece_percent": 45, "daylight_through_a_10_nm_film_percent": 28, "width_of_hyperbolic_range_eV": 0.0, "absorption_of_a_small_sphere_in_water_um2_per_um3": {"400 to 700 nm": 18, "700 to 1350 nm": 6.4}, "mean_interband_ε2_from_800_to_2500_nm": 46}, "structure": {"cell": {"a": 4.332, "c": 9.5}, "sites": [["Y", "2a", 0, 0, 0], ["Ru", "2c", 0, 0.5, 0.25], ["Ir", "2d", 0, 0.5, 0.75], ["Ga", "4e", 0, 0, 0.3683]], "relaxed_in": "r²SCAN", "starting_structure": "a calculated one from the Alexandria database"}, "ground_state": {"method": "r²SCAN", "program": "dft", "energy_above_hull_meV_per_atom": 59, "magnetic_order": "none"}, "notes_on_the_results": {"notes": ["The free electrons' plasma energy is 2.40 eV (2.6 across c and 1.9 along c). The plasmon is given for light polarised across c, where the crystal conducts best. That polarisation's ε₁ first rises through zero at 0.30 eV, but with an ε₂ of 73 that is too damped to count as a plasmon. The lowest zero that is sharp, or has little loss, is the plasmon at 15.96 eV.", "Up to 8 eV, the mean ε₂ of the transitions between bands has local peaks of 122 at 0.6 eV and 7.8 at 7.0 eV. For light polarised across c, the ε₂ of the transitions between bands is already over 1 at 0.3 eV, the lowest energy that is looked at, so no onset is given. A clear window, in which it stays under 1 just above the plasmon, is looked for only where the plasmon lies under 5 eV.", "At 633 nm, by axis, ε is 4.1 + 21i across c and −4.5 + 13i along c. Depending on the polarisation, it reflects 52% across c and 55% along c, a contrast of 3 points.", "The absorption of a small sphere of it in water has no strong, clear peak between 0.5 and 5 eV, but rises to 58 μm² per μm³ by 5 eV. The sphere's plasmon needs ε₁ near −3.5 and a small ε₂.", "From 1.25 eV to 2.25 eV, ε₁ is negative for one polarisation and positive for another, and that is the widest of several such stretches. But to count as hyperbolic it has to be larger in size than ε₂ in both, and no such range is 0.05 eV wide. Within that stretch it comes nearest at 1.48 eV, where ε is 6.2 + 19i across c and −6.8 + 14i along c."]}, "run_times": {"this_property": ["r²SCAN single point with independent-particle optics (5 atoms, 800 k-points, 400-point k-mesh for the optics, 79 bands, k·p interpolation between the k-points): 73 s on 4 vCPUs (Intel Xeon)."]}}